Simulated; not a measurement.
{"material": "amorphous Fe₇₄Sn₂₆", "nominal_atomic_percent": {"Fe": 74.0, "Sn": 26.0}, "how_its_cells_were_made": "The learned potential PET-OMat-S 1.0 cooled 4 melts of about 100 atoms (starting temperature 1200 to 1500 K) at 9.7 to 35 K/ps, with its pressure corrected to DFT's, to 45% of their starting temperature, and then to 300 K in a few ps. VASP, in r²SCAN at one k-point, with collinear spin from a ferromagnetic start, then relaxed each glass's atoms and volume at 0 K. So fast a quench leaves more disorder than a real glass has, and the composition may really crystallise or unmix.", "cell": "Number 1 of 4. One cell's values scatter about the glass's.", "atoms_in_the_cell": {"Fe": 74, "Sn": 26}, "structure": {"method": "A learned potential's quench, relaxed in r²SCAN by VASP.", "cubic_cell_side_angstrom": 11.505, "positions_angstrom": {"Fe": [[3.69, 8.35, 10.14], [0.15, 4.02, 5.3], [10.05, 1.99, 3.91], [5.03, 9.68, 0.07], [7.77, 6.9, 10.59], [2.94, 4.58, 8.79], [4.8, 6.25, 9.21], [3.66, 5.9, 6.88], [4.39, 10.9, 9.63], [5.43, 4.32, 7.95], [5.41, 7.03, 0.08], [9.35, 0.21, 10.12], [9.72, 10.05, 8.05], [10.24, 2.46, 6.5], [6.76, 0.51, 11.19], [2.74, 8.62, 3.36], [9.25, 4.14, 4.93], [8.05, 1.37, 2.16], [6.18, 8.2, 9.45], [11.39, 1.67, 10.58], [11.35, 0.01, 2.77], [9.48, 3.65, 2.1], [1.15, 5.47, 7.16], [3.43, 1.07, 5.09], [2.52, 10.33, 11.17], [10.2, 4.86, 7.48], [2.32, 7.04, 8.71], [9.73, 7.53, 3.69], [1.14, 8.39, 10.79], [7.77, 10.66, 6.14], [6.02, 6.78, 6.89], [0.6, 10.22, 6.87], [6.25, 1.08, 6.96], [10.98, 6.57, 5.67], [11.26, 10.83, 0.29], [9.15, 4.87, 10.01], [9.69, 8.77, 5.97], [8.13, 1.51, 5.19], [1.85, 7.81, 6.36], [9.72, 2.66, 9.13], [2.67, 6.16, 11.02], [4.22, 0.79, 0.24], [2.84, 9.97, 5.63], [6.75, 4.31, 10.1], [8.33, 5.66, 3.32], [7.47, 5.92, 8.41], [10.82, 4.01, 0.11], [8.87, 10.86, 0.99], [2.08, 0.85, 9.93], [2.22, 9.6, 8.61], [7.74, 8.44, 7.47], [9.55, 7.08, 8.29], [10.35, 8.92, 1.72], [7.51, 3.38, 3.28], [8.58, 6.33, 6.04], [10.91, 5.26, 3.29], [10.29, 1.44, 1.2], [1.56, 0.7, 1.0], [11.16, 0.73, 8.04], [8.71, 0.88, 7.63], [9.87, 6.21, 1.21], [2.08, 11.15, 3.65], [7.93, 4.91, 0.74], [7.39, 9.5, 11.11], [0.15, 8.25, 8.22], [8.59, 2.49, 11.35], [4.53, 4.66, 11.0], [3.14, 8.15, 0.96], [0.27, 10.55, 9.52], [3.6, 10.55, 1.97], [5.09, 8.4, 2.34], [10.14, 11.4, 5.85], [1.23, 9.64, 1.78], [7.29, 1.93, 9.36]], "Sn": [[7.27, 8.27, 4.74], [9.9, 8.79, 10.5], [0.86, 6.94, 1.68], [0.32, 9.14, 4.37], [0.11, 5.92, 9.81], [5.65, 2.22, 4.54], [0.75, 3.08, 8.32], [6.02, 2.91, 0.99], [4.38, 8.71, 7.58], [2.07, 3.37, 11.23], [4.41, 7.5, 4.84], [8.98, 10.7, 3.64], [3.38, 1.81, 2.59], [3.15, 3.43, 6.19], [0.6, 2.97, 2.47], [1.93, 5.79, 4.41], [7.88, 3.51, 7.27], [6.27, 5.03, 4.97], [7.69, 7.74, 1.65], [6.26, 10.92, 2.01], [6.99, 10.71, 8.76], [4.64, 2.23, 9.45], [5.29, 10.72, 4.97], [2.95, 0.4, 7.49], [0.81, 1.24, 5.27], [4.04, 5.7, 2.06]]}}, "density": {"method": "The volume that VASP's r²SCAN gave after the learned potential's quench.", "known_error": "Against 31 measured amorphous metals it was 3% high on average, and its root-mean-square error in a change was 9%.", "g_per_cm3": 7.87}}